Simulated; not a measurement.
{"material": "amorphous Si₉₅Mg₅ oxynitride with 95% N", "family": "silicate glasses and oxynitrides", "design": {"base": "Si", "second": "Mg", "second_percent": 5, "third": null, "third_percent": 0, "fourth": null, "fourth_percent": 0, "nitrogen": 95}, "nominal_atomic_percent": {"Mg": 2.15, "N": 54.09, "O": 2.85, "Si": 40.91}, "method": "One cell of this glass, which learned potentials quenched from the melt and DFT then relaxed. One cell's values scatter about the glass's. Springs kept the hot anions from pairing. So fast a quench leaves more disorder than a real glass has, and the composition may really crystallise or unmix. VASP then calculated the cells in r²SCAN+rVV10 at one k-point, without spin. A cell counts as relaxed if no force is over 0.15 eV/Å. A learned potential proposes how the ions follow a strain or a field, and directions in which it slides are pinned. That can leave one cell's modulus a fifth too high. The moduli are Voigt's averages, an upper bound. Neighbours are counted within 1.32 times the cation's usual distance to its three nearest anions, and their means are over the cations. The mean bond length averages each kind of bond's median. The formation energy is from the elements' crystals and molecules, whose runs had their own cutoff and k-meshes, with no correction. The electrons' responses are plain r²SCAN's. The spectrum is of independent electrons on a finer mesh, with the empty bands raised by HSE06's shift. Tauc's line is fitted where α is 30,000 to 200,000 per cm, and no gap is given where it ends well below the cells' lowest transitions. The index is at 633 nm, from ε∞ in a finite field, with that spectrum's dispersion.", "check_against_measurements": {"summary": "Against measurements on dense films and bulk glasses of oxides and oxynitrides, this method's mean error, and its root-mean-square error in a change, were: density 1% low and 5% (45 cases); Young's modulus 18% low and 21% (29 cases); index 1% high and 3% (34 cases); dielectric constant κ 3% low and 37% (76 cases); Tauc gap 13% low and 23% (31 cases, and 1 with no value). Over amorphous materials of all sorts, they were 1% high and 2% for 50 bond lengths, and 1% high and 13% for 53 coordination numbers. No formation energy or thermal conductivity was compared.", "properties": {"density": {"bar": "met", "least_change_taken_as_resolved": "12%"}, "Young's modulus": {"bar": "missed, with an error in a change of 21% (23% among films), against a bar of 11% and 64% for predicting no change", "least_change_taken_as_resolved": "26%"}, "refractive index": {"bar": "missed, with an error in a change of 4.1% among films, against a bar of 3.5% and 19% for predicting no change", "least_change_taken_as_resolved": "7%"}, "dielectric constant κ": {"bar": "missed, with an error in a change of 37% (45% among films), against a bar of 15% and 90% for predicting no change", "least_change_taken_as_resolved": "45%"}, "Tauc gap": {"bar": "missed, with an error in a change of 23%, against a bar of 9% and 39% for predicting no change", "least_change_taken_as_resolved": "26%"}, "mean bond length": {"bar": "missed, with an error in a change of 2.7% among films, against a bar of 2% and 22% for predicting no change", "least_change_taken_as_resolved": "4%"}, "mean coordination number": {"bar": "missed, with an error in a change of 13% (15% among films), against a bar of 10% and 69% for predicting no change", "least_change_taken_as_resolved": "17%"}}}, "atoms_in_the_cell": {"Mg": 2, "N": 54, "O": 3, "Si": 41}, "density_g_per_cm3": 2.969, "youngs_modulus_gpa": 247.667, "mean_coordination": 4.023, "mean_bond_length_angstrom": 1.755, "formation_energy_ev_per_atom": -1.179, "static_dielectric_constant": 8.49, "refractive_index": 1.997, "tauc_gap_ev": 4.684, "bulk_modulus_gpa": 157.331, "shear_modulus_gpa": 100.056, "electronic_dielectric_constant": 3.88, "hse06_gap_between_levels_at_gamma_ev": 4.613, "failures": [], "structure_from_the_learned_potential": {"cubic_cell_side_angstrom": 10.401, "positions_angstrom": {"Mg": [[2.855, 2.926, 7.666], [9.246, 6.697, 9.502]], "N": [[6.311, 5.534, 4.454], [8.593, 1.114, 6.146], [6.69, 4.247, 9.841], [3.295, 7.339, 7.299], [0.001, 2.399, 2.037], [6.278, 9.585, 1.456], [3.076, 5.483, 2.263], [0.44, 7.601, 8.299], [9.58, 0.067, 8.533], [9.384, 2.927, 9.84], [8.946, 5.526, 3.909], [4.233, 0.385, 10.325], [8.034, 8.515, 10.022], [2.247, 0.838, 7.62], [4.467, 9.841, 6.997], [2.314, 5.012, 8.0], [7.553, 7.563, 2.777], [1.267, 1.307, 9.851], [2.524, 2.813, 2.861], [6.481, 1.801, 0.835], [5.26, 5.208, 7.068], [1.859, 6.642, 0.075], [6.367, 6.612, 0.679], [7.618, 6.561, 8.164], [8.868, 5.812, 0.986], [8.971, 0.264, 0.997], [3.908, 10.057, 2.872], [4.561, 2.687, 8.911], [0.024, 5.15, 8.733], [0.71, 10.178, 2.883], [7.017, 4.131, 2.249], [4.507, 3.603, 1.076], [7.216, 9.372, 7.354], [2.66, 9.117, 9.184], [5.193, 2.172, 3.333], [0.337, 8.865, 0.299], [8.013, 3.745, 7.821], [1.658, 3.854, 0.361], [2.373, 9.181, 5.233], [7.933, 3.045, 4.808], [6.186, 0.345, 4.996], [7.039, 1.303, 8.805], [3.528, 1.227, 5.03], [0.921, 6.561, 5.829], [5.905, 8.044, 5.278], [4.325, 5.604, 9.561], [3.784, 4.126, 4.855], [4.107, 7.942, 0.961], [2.063, 8.118, 2.544], [8.168, 0.829, 3.179], [3.513, 6.498, 4.821], [0.122, 2.517, 7.375], [1.106, 4.707, 3.885], [5.37, 8.089, 8.956]], "O": [[0.212, 2.27, 4.633], [10.059, 7.61, 2.7], [9.851, 4.39, 6.063]], "Si": [[5.003, 7.016, 10.238], [4.55, 9.597, 1.283], [0.88, 3.062, 3.368], [4.869, 5.404, 5.369], [8.937, 6.509, 2.512], [5.981, 9.454, 6.135], [7.066, 8.112, 8.526], [7.601, 1.33, 4.742], [2.32, 9.526, 3.488], [7.311, 5.174, 0.878], [2.755, 5.24, 3.934], [4.849, 0.613, 3.98], [9.779, 0.834, 2.46], [9.682, 3.714, 8.273], [7.112, 8.087, 1.167], [0.84, 6.189, 7.518], [0.544, 1.105, 8.236], [2.919, 3.908, 1.566], [1.367, 8.066, 9.574], [2.704, 0.41, 9.416], [3.059, 0.095, 6.227], [1.54, 5.146, 9.654], [3.854, 5.819, 7.911], [6.638, 7.187, 4.151], [3.71, 2.651, 4.093], [0.413, 2.572, 0.375], [3.979, 8.666, 8.142], [5.808, 2.936, 1.95], [9.469, 2.682, 5.839], [2.483, 7.49, 5.742], [10.365, 5.417, 4.909], [9.351, 9.682, 10.079], [4.923, 4.014, 9.886], [2.793, 6.993, 1.528], [7.572, 4.424, 3.903], [7.718, 2.821, 9.344], [6.911, 5.089, 7.96], [5.5, 1.427, 9.714], [0.567, 8.706, 1.987], [7.39, 0.525, 1.625], [8.098, 0.41, 7.642]]}}, "structure_relaxed_by_dft": {"cubic_cell_side_angstrom": 10.389, "positions_angstrom": {"Mg": [[2.837, 2.927, 7.673], [9.229, 6.686, 9.491]], "N": [[6.315, 5.53, 4.455], [8.579, 1.118, 6.146], [6.672, 4.252, 9.828], [3.285, 7.326, 7.292], [0.001, 2.4, 2.038], [6.277, 9.584, 1.439], [3.066, 5.475, 2.259], [0.423, 7.588, 8.299], [9.572, 0.067, 8.521], [9.371, 2.911, 9.833], [8.938, 5.518, 3.895], [4.229, 0.378, 10.319], [8.032, 8.502, 10.0], [2.247, 0.839, 7.613], [4.467, 9.835, 6.989], [2.302, 5.007, 7.99], [7.533, 7.547, 2.77], [1.268, 1.316, 9.836], [2.522, 2.804, 2.859], [6.498, 1.82, 0.805], [5.258, 5.203, 7.069], [1.851, 6.634, 0.078], [6.365, 6.615, 0.666], [7.619, 6.544, 8.144], [8.859, 5.809, 0.977], [8.962, 0.251, 1.004], [3.906, 10.031, 2.866], [4.548, 2.678, 8.902], [0.018, 5.142, 8.721], [0.713, 10.177, 2.889], [7.007, 4.131, 2.241], [4.495, 3.589, 1.073], [7.218, 9.348, 7.335], [2.659, 9.106, 9.158], [5.193, 2.157, 3.315], [0.357, 8.877, 0.298], [7.995, 3.731, 7.833], [1.65, 3.847, 0.361], [2.376, 9.177, 5.231], [7.915, 3.041, 4.806], [6.185, 0.334, 4.986], [7.026, 1.288, 8.788], [3.538, 1.224, 5.018], [0.906, 6.56, 5.826], [5.875, 8.022, 5.28], [4.309, 5.597, 9.553], [3.803, 4.122, 4.84], [4.101, 7.936, 0.958], [2.056, 8.106, 2.547], [8.15, 0.845, 3.171], [3.506, 6.487, 4.826], [0.123, 2.52, 7.364], [1.109, 4.694, 3.902], [5.369, 8.076, 8.938]], "O": [[0.207, 2.259, 4.624], [10.031, 7.626, 2.693], [9.824, 4.384, 6.055]], "Si": [[4.994, 7.011, 10.225], [4.546, 9.581, 1.28], [0.88, 3.06, 3.366], [4.871, 5.409, 5.368], [8.93, 6.505, 2.504], [5.977, 9.439, 6.129], [7.064, 8.092, 8.507], [7.588, 1.329, 4.74], [2.319, 9.515, 3.489], [7.296, 5.179, 0.874], [2.756, 5.232, 3.933], [4.85, 0.6, 3.967], [9.764, 0.838, 2.466], [9.66, 3.708, 8.268], [7.117, 8.088, 1.159], [0.831, 6.178, 7.509], [0.543, 1.106, 8.222], [2.91, 3.898, 1.566], [1.367, 8.061, 9.559], [2.704, 0.409, 9.403], [3.06, 0.102, 6.22], [1.53, 5.143, 9.65], [3.845, 5.808, 7.902], [6.647, 7.184, 4.161], [3.717, 2.647, 4.084], [0.411, 2.567, 0.378], [3.98, 8.652, 8.126], [5.805, 2.934, 1.941], [9.46, 2.675, 5.836], [2.475, 7.486, 5.738], [10.345, 5.415, 4.905], [9.349, 9.668, 10.063], [4.904, 4.009, 9.873], [2.787, 6.983, 1.525], [7.561, 4.418, 3.894], [7.699, 2.803, 9.366], [6.901, 5.075, 7.955], [5.489, 1.409, 9.688], [0.569, 8.71, 1.984], [7.383, 0.533, 1.616], [8.089, 0.402, 7.632]]}}, "run_times": ["melt and quench on the learned potential PET-MAD-S 1.6 (with VASP's single points, to correct its pressure), 6 runs (99 to 100 atoms): 6,410 to 7,609 s each on 4 vCPUs (AMD EPYC).", "r²SCAN+rVV10 relaxation in VASP, 6 runs (99 to 100 atoms): 210 to 352 s each on 16 vCPUs (AMD EPYC, Intel Xeon).", "r²SCAN response to a field in VASP, 4 runs (100 atoms): 595 to 1,010 s each on 16 vCPUs (AMD EPYC, Intel Xeon).", "r²SCAN+rVV10 force constants in VASP, 4 runs (100 atoms): 359 to 501 s each on 16 vCPUs (AMD EPYC, Intel Xeon).", "r²SCAN+rVV10 elastic constants in VASP, 6 runs (99 to 100 atoms): 454 to 1,058 s each on 16 vCPUs (AMD EPYC, Intel Xeon).", "HSE06 levels in VASP, 4 runs (100 atoms): 85 to 123 s each on 16 vCPUs (AMD EPYC, Intel Xeon).", "r²SCAN optical spectrum in VASP, 4 runs (100 atoms): 371 to 705 s each on 16 vCPUs (AMD EPYC)."]}